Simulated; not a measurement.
{"formula": "EuYAgTe3", "space_group": "Cmcm", "property": "relaxed structure and formation energy", "method": {"name": "r²SCAN+rVV10", "program": "dft"}, "notes": ["A learned potential took the relaxation's first steps, and DFT finished it. No distortion of lower symmetry was looked for, except any that an order of spins or orbitals brings, so the crystal may be unstable against one.", "The values with spin–orbit coupling rest on a further run, with no atom moved and the spins started along c. All the others leave it out.", "The hull is built from a list of measured and predicted phases of these elements, in the same method. Most of those were relaxed by a learned potential and then loosely by DFT, which in a few left the potential's cell as it was.", "In our tests the cohesive energies of 22 transition metals missed by 0.4 eV per atom on average, and a compound carries its elements' errors in proportion.", "A label such as Te1 counts that element's sites, in the structure's order.", "r²SCAN can make the volume of a compound of divalent Eu 5% too small.", "Its two gaps alone don't show whether spin–orbit coupling has inverted the bands.", "With spin–orbit coupling a gap in r²SCAN+rVV10 is usually too narrow, unless the bands are inverted, so it needn't be nearer the real one than the gap without.", "r²SCAN+rVV10 can choose the wrong magnetic order, or give one to a crystal that really has none."], "caution": "Some of these results are doubtful; see the notes after them.", "values": {"formation_energy_eV_per_atom": -1.392, "energy_above_hull_meV_per_atom": 12, "cohesive_energy_eV_per_atom": 4.3, "band_gap_eV": 0.28, "gap_is_direct": false, "least_direct_gap_eV": 0.29, "density_g_per_cm3": 6.78, "volume_Å3_per_atom": 29.84, "magnetic_order": "ferromagnetic", "kind_of_order_is_decided_in_this_method": false, "net_moment_μB_per_formula_unit": 7.0, "formation_energy_with_spin_orbit_eV_per_atom": -1.382, "band_gap_with_spin_orbit_eV": 0.1, "dimensions_of_bonding": 3, "is_polar": false, "nearest_neighbours_Å": {"Ag–Te": 2.77, "Y–Te": 3.1, "Eu–Te": 3.28}, "neighbours": {"Ag": "4 Te (2 at 2.77 and 2 at 2.79 Å), 4 Y at 3.59 Å and 2 Eu at 3.76 Å [AgTe₄ tetrahedron, angles 103 to 113°]", "Eu": "8 Te (2 at 3.28, 4 at 3.37 and 2 at 3.86 Å) and 2 Ag at 3.76 Å", "Y": "6 Te (4 at 3.10 and 2 at 3.13 Å) and 4 Ag at 3.59 Å [YTe₆ octahedron, angles 84 to 96°]", "Te1": "2 Ag at 2.79 Å (103° apart), 2 Y at 3.13 Å and 2 Eu at 3.28 Å", "Te2": "1 Ag at 2.77 Å, 2 Y at 3.10 Å and 3 Eu (2 at 3.37 and 1 at 3.86 Å)"}, "lowest_mixture_of_other_formulas": [{"formula": "Y2Te3", "space_group": "Fddd", "share_of_atoms": 0.417, "formation_energy_eV_per_atom": -1.685, "structure_is_from": "the Materials Project"}, {"formula": "EuTe", "space_group": "Fm-3m", "share_of_atoms": 0.333, "formation_energy_eV_per_atom": -1.973, "structure_is_from": "the Materials Project"}, {"formula": "Ag2Te", "space_group": "P2_1/c", "share_of_atoms": 0.25, "formation_energy_eV_per_atom": -0.081, "structure_is_from": "the Materials Project"}], "energy_above_that_mixture_meV_per_atom": -12}, "structure": {"cell": {"a": 4.372, "b": 14.506, "c": 11.293}, "sites": [["Ag", "4c", 0, 0.4728, 0.25], ["Eu", "4c", 0, 0.7616, 0.25], ["Y", "4a", 0, 0, 0], ["Te", "4c", 0, 0.0927, 0.25], ["Te", "8f", 0, 0.355, 0.057]], "relaxed_in": "r²SCAN+rVV10", "before_relaxation": {"source": "a calculated one from the Alexandria database", "space_group": "Cmcm", "cell": {"a": 4.395, "b": 14.643, "c": 11.394}, "sites": [["Ag", "4c", 0, 0.4736, 0.25], ["Eu", "4c", 0, 0.7636, 0.25], ["Y", "4a", 0, 0, 0], ["Te", "4c", 0, 0.094, 0.25], ["Te", "8f", 0, 0.3554, 0.057]]}}, "notes_on_the_results": {"notes": ["Through its 4 Te, Ag shares edges with 3 Eu and 4 Y, and corners with 2 Ag (Ag–Te–Ag 103°) and 4 Eu. Through its 8 Te, Eu shares faces with 2 Eu, edges with 3 Ag, 4 Eu and 6 Y, and corners with 4 Ag and 4 Y. Through its 6 Te, Y shares edges with 4 Ag, 6 Eu and 2 Y, and corners with 4 Eu and 2 Y (Y–Te–Y 129°).", "The formation energy is relative to fcc Ag, distorted bcc Eu (antiferromagnetic in r²SCAN+rVV10), hcp Y (ferromagnetic in r²SCAN+rVV10, unlike the real metal; the moments lower that metal by about 40 meV per Y atom) and trigonal Te.", "The crystal lies 12 meV per atom above another structure of this formula, one from OQMD in space group P2_1/m. That structure has a formation energy of −1.404 eV per atom and 30.5 Å³ per atom, and is listed with 12 atoms in its primitive cell. On its own mesh of k-points, that structure's gap is zero in r²SCAN+rVV10 (a full calculation may find another magnetic order, and a gap that differs by about 1 eV).", "The relaxed crystal is itself among the listed phases, one built by analogy with a form of BaYAgTe₃.", "The magnetic order is undecided, since the lowest states are too close to rank with confidence.", "The gap depends on the order: in r²SCAN+rVV10 and on the same k-points, another state, with opposed spins and no net moment, has a gap that is 0.06 eV wider.", "The band gap is indirect, from Γ to a point near k = (0, 0.81, 0). Both edges of the gap belong to the majority spin. The least direct gap within one spin lies at a point near k = (0, 0.81, 0). r²SCAN puts europium's filled 4f states too high, so the real gap may be much wider than r²SCAN's. Here k is in the reciprocal axes of the conventional cell."], "on_the_method": {"known_error": "On compounds with a large volume per atom in our tests, it missed measured formation enthalpies by 0.06 eV per atom and volumes by 1.7% on average. Its competing phases and elements may have used any of our builds. Put on one zero, their energies agreed within 0.13 meV per atom in nine of ten, but about one magnetic run in fifty ended in another state."}}, "run_times": {"relaxation_and_ground_state": ["The learned potential PET-OMat, first guess at the structure, which DFT may not use (12 atoms): 9 s on 4 vCPUs (AMD EPYC).", "r²SCAN+rVV10 single point (12 atoms, 24 k-points, spin-polarised): 32 s on 4 vCPUs (Intel Xeon).", "r²SCAN+rVV10 single point, 13 runs (spin-polarised): from 11 s (12 atoms, 81 k-points, light settings) to 45 s (24 atoms, 40 k-points, light settings) on 16 vCPUs (Intel Xeon), summing to 5.3 min.", "r²SCAN+rVV10 relaxation (12 atoms, 81 k-points, spin-polarised, 5 steps): 32 s on 16 vCPUs (Intel Xeon).", "r²SCAN+rVV10 single point with band energies, 5 runs (12 atoms, spin-polarised): from 20 s (48 k-points, bands at 12 k-points) to 47 s (108 k-points, bands at 72 k-points) on 16 vCPUs (Intel Xeon), summing to 2.4 min.", "r²SCAN+rVV10+SOC single point with band energies, 2 runs (12 atoms, 48 k-points): 39 s (bands at 12 k-points) and 46 s (with a search for the band edges over many further k-points) on 16 vCPUs (Intel Xeon).", "Together these used 2.6 vCPU-hours."]}}